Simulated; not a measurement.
{"formula": "SrCrAmO4", "space_group": "I4mm", "property": "orbital make-up of the electronic states", "method": {"name": "r²SCAN+U (U = 1 eV on Cr), with Löwdin's projections of the states", "program": "our DFT code", "known_error": "In our tests on eleven compounds of Cr to Ni, VASP's U, which acts on other orbitals than our DFT code's, gave the d states 1 to 9 points more of the valence edge, in one made the lowest empty state another band's, and moved the d states' centre up by up to 0.4 eV and the anion's p down by up to 0.6 in the five where those were compared, while another choice of orbitals often changes a share by 10 to 60% of itself."}, "notes": ["Our DFT code projects the states on free atoms' orbitals, made orthogonal by Löwdin's method, and our own script averages over energy, so counts and shares are approximate.", "A shell's centre is the mean energy of the middle 80% of its filled states, over all its element's atoms, and its marks are the means around their 10% and 90% points. Its count includes its share of the bonds, so a formally empty shell has one too.", "What a shell has below the lowest energy that is counted, as in the 2s bands of N, O and F, is left out, so its count can be short.", "Energies are from the valence-band top, and states are counted down to −12 eV. A shell may have gaps between its marks, so its centre is a mean and needn't be a level. Weight in a distant band can pull a mark far out, and the centre too.", "The U lowers the filled states of the shell that it acts on and raises the empty ones, so these figures depend on its size.", "In reality the 5f states of Am are much changed by spin–orbit coupling and by correlation, which are left out, so their figures are only a rough guide.", "The shares of the highest filled and the lowest empty state are means over any states that are degenerate with them. Those within 0.3 eV can differ, since a flatter band nearby can outweigh that state.", "The rest of the states lies in shells that aren't named, such as most elements' outer s, or in no orbital, as between the atoms. Most metals' empty p shells aren't projected on, so their neighbours' counts and shares take in part of that weight.", "The empty d shell of Sr is projected on for the shares, and not for the counts.", "The d shells of Sr and Am are wide enough to take in part of the neighbours' states, so their weight in the filled states can be too high.", "The remaining notes are on the crystal's structure and ground state.", "Nearly all the compounds of Am from which the hull is built are copies of like elements' compounds, so a missing competing phase is likelier than usual.", "A partly filled 5f shell has several states in r²SCAN, and a calculation can end in one that is up to 0.1 eV per atom above the lowest, with another gap and another ranking of the magnetic orders. In our tests against measurement, r²SCAN bound trivalent americium too weakly, by about 0.8 eV for each Am atom, and tetravalent by 0.4. So it can make americium divalent where it really isn't.", "The ground state's moments on americium are the spins alone, without the orbital moments that spin–orbit coupling brings. In trivalent americium, the usual kind, the orbital moment cancels the spin, so americium may really have no moment.", "r²SCAN puts the filled 5f levels of americium too high and the empty ones too low, so the real gap may be much wider than r²SCAN's, as it was by 1.5 to 2 eV in our tests of three dioxides.", "With spin–orbit coupling a gap in r²SCAN+U is usually too narrow, so it needn't be nearer the real one than the gap without.", "r²SCAN+U can choose the wrong magnetic order, or give one to a crystal that really has none."], "caution": "The crystal's structure or ground state is in some doubt; see the notes after the results.", "structure": {"cell": {"a": 3.84, "c": 12.257}, "sites": [["Sr", "2a", 0, 0, 0], ["Cr", "2a", 0, 0, 0.3594], ["Am", "2a", 0, 0, 0.7163], ["O", "2a", 0, 0, 0.1955], ["O", "2a", 0, 0, 0.5297], ["O", "4b", 0, 0.5, 0.3515]], "relaxed_in": "r²SCAN+U (U = 1 eV on Cr)", "starting_structure": "a guess, made by putting other elements into another crystal's structure, with its cell estimated from like compounds, by learned potentials and a fit to DFT's volumes"}, "values": {"filled_shells": {"Cr 3d": {"electrons_per_atom": 4.1, "centre_eV": -2.82, "lower_mark_eV": -5.6, "upper_mark_eV": -0.6}, "Am 6d": {"electrons_per_atom": 1.2, "centre_eV": -3.79, "lower_mark_eV": -5.6, "upper_mark_eV": -1.5}, "Am 5f": {"electrons_per_atom": 6.2, "centre_eV": -0.8, "lower_mark_eV": -2.3, "upper_mark_eV": -0.2}, "O 2p": {"electrons_per_atom": 5.0, "centre_eV": -3.56, "lower_mark_eV": -5.5, "upper_mark_eV": -1.8}}, "shares_within_0.3_eV_of_the_valence_band_top_percent": {"Am 5f": 78, "O 2p": 14, "Cr 3d": 5, "Am 6d": 1, "Sr 4d": 1, "the rest": 1}, "shares_within_0.3_eV_of_the_conduction_band_bottom_percent": {"Am 5f": 86, "O 2p": 10, "Cr 3d": 2, "Am 6d": 1, "Sr 4d": 1, "the rest": 1}, "shares_of_the_highest_filled_state_percent": {"Am 5f": 60, "O 2p": 23, "Cr 3d": 14, "Am 6d": 1, "Sr 4d": 1, "the rest": 1}, "shares_of_the_lowest_empty_state_percent": {"Am 5f": 88, "O 2p": 8, "Cr 3d": 1, "Am 6d": 1, "Sr 4d": 1, "the rest": 1}}, "ground_state": {"method": "r²SCAN+U", "program": "our DFT code", "energy_above_hull_meV_per_atom": 0, "magnetic_order": "antiferromagnetic"}, "notes_on_the_results": {"notes": ["The remaining notes are on the crystal's structure and ground state.", "In its magnetic order, a distortion strains the crystal by up to 0.3% and shifts atoms by up to 0.03 Å, which is averaged out in the structure that is given.", "The electrons with a U may settle in several states, and this is the lowest that a search found in this cell."]}, "run_times": {"this_property": ["Our DFT code, r²SCAN+U single point with density of states, 2 runs (28 atoms, 80 k-points, 576-point k-mesh for the density of states, spin-polarised): 23 to 27 min each on 16 vCPUs (Intel Xeon).", "Of these, the runs added for the analysis of the shells (methods run: r²SCAN+U) used 7.2 vCPU-hours.", "Of these, the runs added for the analysis of the band edges (methods run: r²SCAN+U) used 6.1 vCPU-hours.", "A calculation may also rest on runs that weren't added for it."]}}